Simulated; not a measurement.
{"formula": "Ag2SnSe2S", "space_group": "Cmc2_1", "property": "point defect", "of": {"defect": "N on S's site"}, "method": {"name": "r²SCAN+rVV10 supercell at one k-point, searched from several starting structures in PBEsol, corrected for its size, and set against HSE06's band edges", "program": "VASP 6.6.1, with our DFT code for the band edges and the permittivity, and pydefect 0.10.1 for the correction", "known_error": "Twenty-four acceptors' levels were 0.26 eV from measured ones on average, and mostly too deep; formation energies were 0.5 eV off for Schottky and Frenkel pairs, nearly all in halides, and a like calculation of neutral oxygen vacancies was 0.8 eV off."}, "notes": ["Charges from +1 to −1 were calculated, in a supercell of 48 atoms whose images lie 10.0 Å apart. There, at one mean-value k-point, away from Γ, VASP relaxed eight defect structures with PBEsol, and then, with r²SCAN+rVV10, the best at each charge that the defect held. A relaxation stops, often at its first step in the second functional, once it is predicted to gain under 4 meV more in the first or 8 meV in the second, and that gain is counted. One that runs out of steps may have up to 50 meV left. The size correction (after Kumagai and Oba) uses a static permittivity of 10.4 to 13.2 by axis, from our DFT code's perturbation theory with r²SCAN. That functional gives this crystal a direct gap of only 0.35 eV, so the permittivity is a rough one, from a coarse k-mesh that avoids the points of high symmetry.", "Only the nearest neighbours are listed, so longer bonds may be left out.", "The remaining notes are on the crystal's structure and ground state.", "r²SCAN+rVV10 puts Cu's and Ag's filled d levels too high, so such a compound's gap is typically 0.6 to 1.1 eV too narrow, and can close."], "caution": "Some of these results are doubtful; see the notes after them.", "structure": {"cell": {"a": 12.493, "b": 7.324, "c": 6.826}, "sites": [["Ag", "8b", 0.1465, 0.1598, 0], ["Sn", "4a", 0, 0.3315, 0.4779], ["Se", "8b", 0.1699, 0.178, 0.3801], ["S", "4a", 0, 0.3517, 0.8466]], "relaxed_in": "r²SCAN+rVV10", "starting_structure": "a calculated one from the Alexandria database"}, "values": {"stable_charges": null, "transition_levels": null, "formation_energy_with_fermi_level_at_valence_band_top_eV": null, "formation_energy_with_fermi_level_in_mid_gap_eV": null}, "ground_state": {"method": "r²SCAN+rVV10", "program": "our DFT code", "energy_above_hull_meV_per_atom": 39, "magnetic_order": "none"}, "notes_on_the_results": {"notes": ["The band edges are HSE06's, by our DFT code, 0.8 eV apart. Aligned by the mean electrostatic potential, HSE06's valence-band top lies 0.38 eV below r²SCAN+rVV10's, and its conduction-band bottom 0.22 eV above r²SCAN+rVV10's, whose gap is 0.22 eV with the supercell's settings. These values leave out spin–orbit coupling, which hardly changes the ground state's gap. Unless it is said below, a deep level stays put while those edges move, so its depth changes by that edge's shift.", "The defect's levels aren't settled, since at a charge of +1 the whole cell rearranged. Started from the same rearrangement, the perfect supercell gains nothing that matters in PBEsol, so the rearrangement is the defect's own, and reaches too far for this cell.", "The study goes on without counting those runs of the defect, so none of the numbers below is settled. That leaves no calculated state at a charge of +1, though one there may be stable. It may lie far lower, so any formation energy below may be far too high, and any charge beyond those that were calculated is a guess. As the Fermi level rises through the gap, the defect's charge goes from 0 to −1. (0/−1) is shallow: no deeper state of its hole was found, and a hydrogen-like model with a calculated band mass of 1.8 free-electron masses binds it by roughly 0.19 eV.", "At a charge of −1, it has 2 Sn at 2.05 Å and 2 Ag at 2.28 Å, where S had 2 Sn at 2.49 to 2.52 Å and 2 Ag at 2.53 Å, and lies 0.3 Å off the site.", "Formation energy, not settled: 2.78 eV with the Fermi level in mid-gap (3.00 eV at the valence-band top and 2.37 eV at the conduction-band bottom), under the conditions of growth that favour the defect most, with chemical potentials, counted from the elements at 0 K, of −1.03 eV for N and −0.31 eV for S, in equilibrium with N₂ gas at 1000 K and 1 bar, solid SnS₂ from the Materials Project, solid SnSe₂ from the Materials Project, solid Ag₈SnSe₆ from the Materials Project and solid AgSnSe₂ from the Materials Project. These energies put the crystal 39 meV per atom above its competing phases of other formulas, so it is taken as level with them, which narrows the chemical potentials' range or fixes them.", "At a charge of +1 at least one starting structure didn't settle, or rearranged the whole cell, and is left out.", "These further numbers aren't settled. A state at a charge of +1 isn't counted, since the whole cell rearranged. If it is counted, then by r²SCAN+rVV10's own states, at +1 and −1, the uncounted state at a charge of +1 misses being stable by 2.00 eV. A carrier in a wide orbital is counted from its band edge there, and moves with it from r²SCAN to HSE06. The energy of so spread a hole depends on the cell. At its one k-point, the perfect crystal's highest filled level lies 0.18 eV below the valence-band top."]}, "run_times": {"this_property": ["Our DFT code, r²SCAN single point, 2 runs (12 atoms): 26 s (36 k-points) and 39 s (120 k-points) on 4 vCPUs (Intel Xeon).", "Our DFT code, r²SCAN single point with band energies (12 atoms, 72 k-points, bands at 84 k-points): 13 s on 16 vCPUs (AMD EPYC).", "Our DFT code, r²SCAN single point with band energies, 2 runs (12 atoms): 22 s (64 k-points, bands at 4 k-points) and 36 s (72 k-points, bands at 8 k-points) on 4 vCPUs.", "Our DFT code, HSE06 single point with band energies, 2 runs (12 atoms, 60 k-points): 3.0 min (bands at 1 k-point) and 5.2 min (bands at 5 k-points) on 16 vCPUs (AMD EPYC).", "Our DFT code, HSE06 single point (12 atoms, 60 k-points): 1.9 min on 16 vCPUs (AMD EPYC).", "Our DFT code, r²SCAN DFPT permittivity and Born charges with their ground state (12 atoms, 36 k-points): 4.1 min on 16 vCPUs (AMD EPYC).", "Our DFT code, r²SCAN DFPT Γ-point phonons with their ground state (12 atoms, 36 k-points): 16 min on 16 vCPUs (AMD EPYC).", "pydefect, finite-size charge corrections, 8 runs: 2 to 3 s each on 4 vCPUs, summing to 18 s.", "Its runs, timed or not, include those on the perfect crystal, and any on an element, but not those behind its hull of competing phases."]}}